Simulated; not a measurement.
{"material": "amorphous SiO₂/largely crystalline HfO₂ with an oxide layer of 75% Pb and 25% Sc", "family": "dipole layers between amorphous silica and largely crystalline hafnia", "design": {"dopant": "Sc", "codopant": "Pb", "share": 75}, "added_cations_1e14_per_cm2": {"Pb": 5.44, "Sc": 1.81}, "method": "Learned potentials made this structure. NEP89 quenched the two films, and PET-MAD relaxed them, and then, with every mass set to 25 u, melted the middle of the stack at 5000 K, held it at 3200 K for 4.5 ps, cooled it to 1400 K in 9 ps and then to 100 K, and relaxed it. r²SCAN at 500 eV (PAW, Γ point, dipole correction) then relaxed it for up to 12 steps, towards 0.12 eV/Å. Atoms tagged 0 stayed where the potentials put them, and those tagged 2 moved as one body. The undoped stacks' and crystalline oxides' values were calculated beforehand in the DFT code, with the same PAW files. A threshold shift is the vacuum step of a blank, which is the same stack with a layer of HfO₂, less this stack's.", "check_against_measurements": "This method missed its check: for six elements, differences between mean shifts were 0.32 V off, where 0.25 was allowed and predicting no change gives 0.44. That supports a large change's direction, and not its size. The other quantities are unchecked. No measured shift was compared for Pb. Measured with Sc alone, in other stacks: −0.05 V for a whole film of its oxide, with fixed charge taken out (Adachi et al., ECS Transactions 11(4), 157, 2007).", "limits": "There is no silicon channel, gate metal or fixed charge, and the layer was put at the interface by hand. The potentials have no explicit long-range electrostatics. PET-MAD's energies favour large dipoles more than r²SCAN's do, so it probably exaggerates differences between layers. The slab's free faces can set its gap. The melt's height is fixed by an assumed volume for each oxide, which the added thickness mostly repeats.", "note": "This is one small glass. Its step scatters from glass to glass by 0.6 to 1.2 V, depending on the layer, so only the mean of many is a prediction. A state's shares are as the DFT code divides it among the atoms, and another division would give other shares.", "zero_of_the_shifts": "The blank only adds HfO₂ to HfO₂, which should shift nothing, yet its vacuum step lies 0.26 ± 0.05 V from that of the stack with no layer, for an unknown cause. So the zero of these shifts is unsure by about that much, and those from the blank were mostly more negative than the measured ones.", "threshold_shift_of_all_cells_V": {"mean": -0.781, "standard_error": 0.069, "cells": 127, "mean_from_the_stack_with_no_layer": -0.507}, "r2SCAN": {"vacuum_step_hafnia_less_silica_eV": -1.501, "slab_gap_eV": 3.294, "highest_filled_state_shares": {"O": 0.93, "Si": 0.02, "Hf": 0.0, "Pb": 0.01, "Sc": 0.04}, "lowest_empty_state_shares": {"O": 0.3, "Si": 0.01, "Hf": 0.01, "Pb": 0.68, "Sc": 0.0}, "threshold_shift_V": 0.494, "largest_force_left_eV_per_angstrom": 0.115, "dopants": {"Pb": {"effective_coordination_number": 3.42, "oxygen_bond_angstrom": 2.326, "share_of_its_oxygens_on_Si": 0.5, "share_of_its_oxygens_on_Hf": 0.6}, "Sc": {"effective_coordination_number": 5.09, "oxygen_bond_angstrom": 2.079, "share_of_its_oxygens_on_Si": 0.27, "share_of_its_oxygens_on_Hf": 0.82}}, "Si_O_Si_bridges": 43, "oxygens_on_one_Si": 10, "O_O_bonds": 0}, "structure_from_the_learned_potentials": {"cell_angstrom": [10.5, 10.5, 30.0], "elements": "O Si O Si O O O O O O Si O Si O O O O Si O Si O O O Si O O Si O O O O Si Si Si O O Si O Si O O O O O O O Si Si Si O Si O Si Si O Si O O O O Si O Si Si O O O O O O Si O O Hf O O Hf Hf Hf Hf O Hf O O Hf O Hf Hf Hf Hf O Hf O O O Hf O O Hf Hf O O O O O O O O O O O Hf Hf O O O O O Hf O Hf Hf O Hf Hf O O O Hf O O O O O O O Hf O O O O O O O Pb Sc O Pb Pb Pb O O O O Pb O O O O Sc Pb", "tags": "01110011101001001010010001100110000011100011000111010000011110111111101121121222211212222111122112211222212212121121222121121112222112111112121111111111111111111", "positions_angstrom": [[3.092, 1.121, 7.856], [9.83, 9.433, 11.015], [5.438, 5.954, 9.798], [7.078, 8.495, 11.4], [2.183, 6.984, 6.064], [3.866, 6.94, 8.105], [1.718, 2.264, 9.811], [9.971, 8.495, 9.702], [2.647, 1.023, 11.915], [9.058, 6.115, 8.774], [2.186, 10.012, 11.388], [5.565, 9.463, 7.697], [1.804, 0.98, 8.821], [10.382, 6.208, 10.916], [3.583, 2.873, 6.042], [0.832, 9.074, 6.703], [9.313, 2.942, 10.829], [8.568, 6.41, 7.263], [2.027, 10.165, 9.771], [7.041, 9.083, 8.259], [3.903, 4.361, 8.339], [0.721, 9.416, 11.895], [1.005, 6.893, 8.376], [4.42, 4.039, 6.824], [9.868, 6.897, 6.374], [6.1, 9.211, 12.391], [5.598, 2.751, 11.409], [9.535, 0.22, 5.695], [8.294, 2.97, 8.324], [0.224, 1.702, 12.811], [4.19, 2.71, 10.622], [8.001, 0.454, 6.228], [0.483, 0.132, 6.43], [3.167, 1.306, 6.25], [6.786, 10.088, 5.49], [8.024, 4.979, 6.641], [2.801, 5.251, 12.115], [9.785, 3.286, 15.323], [9.804, 4.861, 14.86], [7.524, 7.674, 7.505], [7.779, 2.079, 6.049], [0.487, 0.898, 7.876], [6.945, 8.86, 9.837], [7.014, 6.85, 11.649], [7.997, 10.326, 7.757], [5.934, 3.531, 7.031], [3.774, 6.914, 6.461], [8.047, 3.205, 9.892], [2.647, 2.459, 11.122], [3.251, 9.078, 12.094], [7.532, 3.424, 6.973], [3.985, 5.318, 13.186], [3.947, 5.738, 9.212], [5.308, 9.598, 6.1], [4.627, 8.132, 5.749], [0.841, 7.464, 6.852], [4.285, 0.281, 5.683], [6.768, 2.293, 10.401], [8.584, 8.878, 11.87], [9.543, 0.469, 10.675], [9.457, 1.664, 11.815], [4.343, 5.45, 5.996], [10.278, 6.909, 9.471], [6.529, 5.532, 10.865], [7.677, 4.746, 10.115], [1.629, 6.184, 12.742], [2.221, 3.72, 12.014], [3.021, 5.72, 10.542], [8.272, 1.461, 12.924], [1.712, 0.873, 5.618], [0.023, 6.156, 12.523], [6.006, 4.326, 11.88], [3.781, 3.076, 22.504], [6.571, 7.643, 18.969], [2.466, 3.151, 18.697], [8.982, 8.322, 24.458], [1.274, 8.375, 19.227], [10.278, 3.071, 24.086], [2.367, 8.324, 22.985], [5.03, 3.072, 24.088], [6.502, 10.072, 22.696], [9.694, 2.702, 17.347], [7.95, 2.823, 18.533], [9.031, 6.571, 22.5], [9.721, 9.917, 17.013], [8.981, 1.324, 24.458], [10.278, 6.571, 24.086], [10.28, 10.071, 24.087], [7.615, 1.322, 22.983], [4.01, 10.149, 20.405], [2.61, 8.41, 20.849], [8.871, 3.164, 20.415], [10.394, 4.724, 20.562], [9.03, 10.071, 22.501], [3.732, 8.325, 24.462], [9.816, 6.599, 17.094], [7.847, 4.848, 20.88], [3.732, 4.828, 24.462], [2.366, 4.825, 22.987], [3.891, 6.708, 20.376], [5.753, 8.208, 17.317], [0.922, 4.822, 24.508], [3.732, 1.325, 24.461], [8.982, 4.823, 24.459], [1.253, 6.574, 22.697], [0.431, 5.864, 15.493], [9.032, 3.072, 22.5], [6.175, 8.321, 24.506], [0.139, 10.178, 19.049], [6.504, 3.071, 22.697], [2.609, 1.22, 20.778], [5.03, 10.071, 24.087], [1.589, 1.315, 18.911], [8.0, 9.81, 18.579], [6.174, 1.322, 24.509], [7.774, 8.155, 20.778], [1.253, 3.072, 22.699], [1.253, 10.074, 22.698], [7.616, 4.822, 22.983], [10.438, 2.391, 19.359], [2.365, 1.323, 22.987], [9.225, 6.492, 20.419], [2.604, 6.625, 18.859], [7.615, 8.322, 22.983], [6.933, 1.0, 18.293], [8.265, 6.568, 18.581], [2.809, 10.032, 18.714], [3.781, 10.073, 22.503], [5.029, 6.571, 24.086], [6.502, 6.571, 22.696], [3.782, 6.575, 22.502], [5.483, 6.03, 19.484], [10.398, 4.544, 17.701], [0.924, 8.322, 24.51], [2.752, 4.931, 20.828], [5.079, 8.473, 20.167], [1.385, 4.851, 19.205], [8.468, 5.585, 15.511], [8.087, 1.3, 20.807], [0.924, 1.321, 24.51], [0.642, 8.33, 17.195], [6.174, 4.821, 24.508], [5.407, 0.869, 19.704], [10.343, 8.262, 20.666], [4.26, 9.601, 16.694], [9.022, 9.837, 20.42], [9.831, 4.852, 13.216], [1.178, 8.428, 14.403], [4.609, 10.345, 13.364], [5.415, 4.037, 14.162], [8.751, 8.215, 16.393], [0.648, 1.297, 17.074], [5.358, 2.113, 12.87], [5.633, 0.787, 16.902], [7.839, 7.588, 14.494], [9.952, 7.395, 13.405], [0.222, 6.614, 18.952], [10.212, 10.066, 15.037], [8.541, 1.098, 16.625], [9.596, 1.38, 14.394], [4.392, 3.214, 20.205]]}, "structure_after_r2SCAN": {"cell_angstrom": [10.5, 10.5, 30.0], "elements": "O Si O Si O O O O O O Si O Si O O O O Si O Si O O O Si O O Si O O O O Si Si Si O O Si O Si O O O O O O O Si Si Si O Si O Si Si O Si O O O O Si O Si Si O O O O O O Si O O Hf O O Hf Hf Hf Hf O Hf O O Hf O Hf Hf Hf Hf O Hf O O O Hf O O Hf Hf O O O O O O O O O O O Hf Hf O O O O O Hf O Hf Hf O Hf Hf O O O Hf O O O O O O O Hf O O O O O O O Pb Sc O Pb Pb Pb O O O O Pb O O O O Sc Pb", "tags": "01110011101001001010010001100110000011100011000111010000011110111111101121121222211212222111122112211222212212121121222121121112222112111112121111111111111111111", "positions_angstrom": [[3.092, 1.121, 7.856], [9.878, 9.444, 11.016], [5.367, 5.986, 9.925], [7.151, 8.471, 11.42], [2.183, 6.984, 6.064], [3.866, 6.94, 8.105], [1.754, 2.265, 9.815], [10.006, 8.497, 9.708], [2.74, 1.004, 11.878], [9.058, 6.115, 8.774], [2.241, 10.007, 11.361], [5.565, 9.463, 7.697], [1.804, 0.98, 8.821], [10.318, 6.187, 10.922], [3.583, 2.873, 6.042], [0.832, 9.074, 6.703], [9.279, 2.961, 10.874], [8.568, 6.41, 7.263], [2.049, 10.158, 9.752], [7.041, 9.083, 8.259], [3.903, 4.361, 8.339], [0.781, 9.411, 11.887], [1.005, 6.893, 8.376], [4.42, 4.039, 6.824], [9.868, 6.897, 6.374], [6.131, 9.124, 12.422], [5.641, 2.753, 11.45], [9.535, 0.22, 5.695], [8.294, 2.97, 8.324], [0.356, 1.741, 12.752], [4.24, 2.759, 10.644], [8.001, 0.454, 6.228], [0.483, 0.132, 6.43], [3.167, 1.306, 6.25], [6.786, 10.088, 5.49], [8.024, 4.979, 6.641], [2.793, 5.257, 12.02], [10.217, 3.149, 15.342], [10.148, 4.724, 14.879], [7.524, 7.674, 7.505], [7.779, 2.079, 6.049], [0.487, 0.898, 7.876], [6.982, 8.866, 9.848], [7.137, 6.822, 11.624], [7.997, 10.326, 7.757], [5.934, 3.531, 7.031], [3.774, 6.914, 6.461], [8.034, 3.183, 9.895], [2.697, 2.454, 11.118], [3.286, 9.054, 12.083], [7.532, 3.424, 6.973], [4.032, 5.428, 13.009], [3.947, 5.738, 9.212], [5.308, 9.598, 6.1], [4.627, 8.132, 5.749], [0.841, 7.464, 6.852], [4.285, 0.281, 5.683], [6.792, 2.244, 10.443], [8.644, 8.899, 11.881], [9.632, 0.49, 10.672], [9.536, 1.669, 11.833], [4.343, 5.45, 5.996], [10.278, 6.905, 9.477], [6.541, 5.528, 10.888], [7.576, 4.713, 10.011], [1.626, 6.174, 12.656], [2.272, 3.705, 12.03], [2.909, 5.696, 10.445], [8.444, 1.36, 13.006], [1.712, 0.873, 5.618], [0.007, 6.124, 12.523], [6.106, 4.308, 11.935], [4.598, 2.86, 22.512], [7.353, 7.404, 18.976], [3.27, 2.95, 18.673], [9.799, 8.107, 24.466], [2.041, 8.191, 19.21], [11.096, 2.855, 24.094], [3.184, 8.108, 22.994], [5.848, 2.856, 24.096], [7.319, 9.856, 22.704], [10.438, 2.552, 17.346], [8.734, 2.676, 18.582], [9.848, 6.355, 22.509], [10.446, 9.765, 16.994], [9.799, 1.108, 24.466], [11.096, 6.355, 24.094], [11.097, 9.855, 24.095], [8.433, 1.106, 22.991], [4.771, 9.955, 20.412], [3.391, 8.199, 20.848], [9.677, 2.971, 20.431], [11.19, 4.534, 20.566], [9.848, 9.855, 22.509], [4.55, 8.109, 24.47], [10.553, 6.43, 17.094], [8.65, 4.648, 20.893], [4.549, 4.612, 24.47], [3.183, 4.609, 22.995], [4.655, 6.51, 20.368], [6.63, 7.894, 17.227], [1.74, 4.606, 24.517], [4.549, 1.109, 24.469], [9.799, 4.607, 24.467], [2.071, 6.358, 22.706], [0.888, 5.666, 15.371], [9.85, 2.856, 22.508], [6.992, 8.105, 24.514], [0.922, 10.018, 19.079], [7.321, 2.855, 22.706], [3.371, 1.012, 20.772], [5.847, 9.855, 24.096], [2.359, 1.127, 18.892], [8.765, 9.614, 18.608], [6.992, 1.106, 24.517], [8.561, 7.934, 20.777], [2.07, 2.856, 22.707], [2.07, 9.858, 22.706], [8.434, 4.606, 22.991], [11.245, 2.243, 19.361], [3.183, 1.107, 22.995], [10.025, 6.287, 20.427], [3.395, 6.418, 18.832], [8.433, 8.106, 22.991], [7.728, 0.821, 18.401], [9.052, 6.353, 18.597], [3.597, 9.834, 18.691], [4.598, 9.857, 22.511], [5.847, 6.355, 24.095], [7.32, 6.355, 22.704], [4.599, 6.359, 22.51], [6.256, 5.813, 19.498], [11.251, 4.359, 17.646], [1.741, 8.106, 24.518], [3.532, 4.737, 20.824], [5.836, 8.29, 20.059], [2.167, 4.648, 19.193], [8.948, 5.437, 15.746], [8.886, 1.086, 20.789], [1.741, 1.105, 24.518], [1.349, 8.171, 17.208], [6.992, 4.605, 24.516], [6.186, 0.696, 19.814], [11.137, 8.062, 20.661], [5.063, 9.321, 16.714], [9.816, 9.632, 20.43], [9.917, 4.784, 13.255], [1.485, 8.281, 14.181], [4.668, 10.314, 13.368], [5.282, 4.108, 14.142], [9.486, 8.061, 16.387], [1.377, 1.147, 17.074], [5.37, 2.122, 12.906], [6.379, 0.485, 17.072], [8.058, 7.391, 14.879], [10.028, 7.354, 13.45], [1.01, 6.413, 18.946], [10.754, 10.05, 15.023], [9.222, 0.949, 16.711], [9.867, 1.265, 14.404], [5.182, 3.026, 20.186]]}, "run_times": ["melt and quench of 2 cells with the learned potential PET-MAD, 64 runs (161 atoms): 2,574 to 8,389 s each on 4 vCPUs (AMD EPYC, Intel Xeon).", "r²SCAN relaxation, 128 runs (161 atoms): 114 to 1,259 s each on 16 vCPUs (AMD EPYC, Intel Xeon).", "HSE06 single point, 4 runs (161 atoms): 429 to 962 s each on 16 vCPUs (AMD EPYC, Intel Xeon)."]}